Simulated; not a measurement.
{"formula": "CuBr", "space_group": "F-43m", "property": "relaxed structure and ground state", "method": {"name": "rev-vdW-DF2", "program": "VASP 6.6.1", "in_general": "The crystal is relaxed with density functional theory in VASP, a plane-wave PAW code, using rev-vdW-DF2, a nonlocal van der Waals functional, with spin. DFT starts from a learned potential's guess (PET-MAD or PET-OMat) where that lies near the starting structure, and from the starting structure too where the guess goes far. A few collinear magnetic orders are tried wherever a moment survives, and the relaxation keeps the starting symmetry unless such an order lowers it. All this is at 0 K, for perfectly ordered crystals, without zero-point energy, spin–orbit coupling or a Hubbard U. VASP gives the energies, forces and stresses, and our own optimiser moves the atoms and the cell, with the stress corrected for the finite cutoff."}, "structure": {"cell": {"a": 5.676}, "sites": [["Cu", "4a", 0, 0, 0], ["Br", "4c", 0.25, 0.25, 0.25]], "relaxed_in": "rev-vdW-DF2", "starting_structure": "a measured one from the Crystallography Open Database", "before_relaxation": {"space_group": "F-43m", "cell": {"a": 5.695}, "sites": [["Cu", "4a", 0, 0, 0], ["Br", "4c", 0.25, 0.25, 0.25]]}}, "values": {"volume_Å3_per_atom": 22.86, "density_g_per_cm3": 5.21, "formation_energy_eV_per_atom": -0.245, "band_gap_eV": 0.4, "least_direct_gap_eV": 0.4, "magnetic_order": "none"}, "measured": ["Measured at an unlisted temperature: a = 5.695 Å (Hull and Keen, Physical Review B, 1994; COD 9013929). The relaxed volume is 1.0% smaller."], "notes_on_the_results": {"notes": ["Relaxed CuBr: space group F-43m, 2 atoms in the primitive cell, 22.86 Å³ per atom, 5.21 g/cm³", "Neighbours: Cu has 4 Br at 2.46 Å [CuBr₄ tetrahedron]. Br has 4 Cu at 2.46 Å.", "Formation energy: −0.245 eV per atom, from fcc Cu (space group Fm-3m) and solid Br₂ (space group Cmce).", "Magnetism: no moments. No lower state came from starting with parallel or opposed spins.", "Band gap (rev-vdW-DF2): 0.40 eV, direct, at Γ."]}, "run_times": {"this_calculation": ["VASP, rev-vdW-DF2 single point, 5 runs: from 9 s (2 atoms, 5×5×5 k-mesh, spin-polarised, light settings) to 43 s (4 atoms, 108 k-points, spin-polarised, light settings) on 16 vCPUs, summing to 1.8 min.", "The learned potential PET-OMat, finite-difference Hessian to precondition DFT's relaxation (2 atoms): 11 s on 4 vCPUs (AMD EPYC).", "VASP, rev-vdW-DF2 relaxation (2 atoms, 6×6×6 k-mesh, 3 steps): 22 s on 16 vCPUs (AMD EPYC).", "VASP, rev-vdW-DF2 single point with band energies (2 atoms, 432 k-points, bands at 98 k-points): 20 s on 16 vCPUs (AMD EPYC).", "Together these used 41 vCPU-minutes."]}}